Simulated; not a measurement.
{"formula": "Mg3Ag4Zn4", "space_group": "I4/mmm", "property": "relaxed structure and formation energy", "method": {"name": "r²SCAN", "program": "dft", "known_error": "On alloys and other crystals with few anions or none in our tests, it missed measured formation enthalpies by 0.05 eV per atom and volumes by 1.5% on average. Its competing phases and elements may have used any of our builds. Put on one zero, their energies agreed within 0.13 meV per atom in nine of ten, but about one magnetic run in fifty ended in another state."}, "notes": ["The hull is built from a list of measured and predicted phases of these elements, in the same method. Most of those were relaxed by a learned potential and then loosely by DFT, which in a few left the potential's cell as it was.", "In our tests the cohesive energies of 22 transition metals missed by 0.4 eV per atom on average, and a compound carries its elements' errors in proportion.", "The states at the Fermi level are averaged over about 0.1 eV.", "A label such as Mg1 counts that element's sites, in the structure's order.", "The formation energy is relative to hcp Mg, fcc Ag and hcp Zn.", "Our list of phases has no other structure of this formula, so none was compared."], "values": {"formation_energy_eV_per_atom": -0.107, "energy_above_hull_meV_per_atom": 42, "cohesive_energy_eV_per_atom": 2.15, "band_gap_eV": 0.0, "states_at_fermi_level_per_eV_per_atom": 0.24, "unenhanced_sommerfeld_coefficient_mJ_per_K2_per_mol_of_atoms": 0.57, "density_g_per_cm3": 6.99, "volume_Å3_per_atom": 16.53, "magnetic_order": "none", "dimensions_of_bonding": 3, "is_polar": false, "nearest_neighbours_Å": {"Ag–Zn": 2.7, "Zn–Zn": 2.7, "Mg–Zn": 2.83, "Mg–Ag": 2.84}, "neighbours": {"Mg1": "8 Ag at 2.86 Å, 2 Zn at 3.09 Å and 4 Mg at 3.26 Å", "Mg2": "5 Zn (4 at 2.83 and 1 at 3.12 Å), 5 Ag (4 at 2.84 and 1 at 3.03 Å) and 4 Mg at 3.26 Å", "Ag1": "6 Zn (4 at 2.73, 1 at 2.86 and 1 at 3.29 Å), 4 Mg at 2.84 Å and 4 Ag at 3.26 Å", "Ag2": "4 Zn at 2.70 Å and 5 Mg (4 at 2.86 and 1 at 3.03 Å)", "Zn1": "5 Ag (4 at 2.70 and 1 at 3.29 Å), 5 Mg (4 at 2.83 and 1 at 3.09 Å) and 4 Zn at 3.26 Å", "Zn2": "4 Zn at 2.70 Å, 5 Ag (4 at 2.73 and 1 at 2.86 Å) and 1 Mg at 3.12 Å"}, "lowest_mixture_of_other_formulas": [{"formula": "Mg2AgZn3", "space_group": "R-3m", "share_of_atoms": 0.607, "formation_energy_eV_per_atom": -0.176, "structure_is_from": "Alexandria"}, {"formula": "MgAg3", "space_group": "Cmcm", "share_of_atoms": 0.281, "formation_energy_eV_per_atom": -0.13, "structure_is_by_analogy": true}, {"formula": "Ag6Zn7", "space_group": "R-3m", "share_of_atoms": 0.112, "formation_energy_eV_per_atom": -0.052, "structure_is_from": "Alexandria"}], "energy_above_that_mixture_meV_per_atom": 42}, "structure": {"cell": {"a": 3.263, "c": 34.157}, "sites": [["Mg", "2a", 0, 0, 0], ["Mg", "4e", 0, 0, 0.3618], ["Ag", "4e", 0, 0, 0.1868], ["Ag", "4e", 0, 0, 0.4505], ["Zn", "4e", 0, 0, 0.0904], ["Zn", "4e", 0, 0, 0.2705]], "relaxed_in": "r²SCAN", "before_relaxation": {"source": "a calculated one from the Alexandria database", "space_group": "Immm", "cell": {"a": 3.188, "b": 3.507, "c": 33.674}, "sites": [["Mg", "2a", 0, 0, 0], ["Mg", "4i", 0, 0, 0.3629], ["Ag", "4i", 0, 0, 0.1851], ["Ag", "4i", 0, 0, 0.4514], ["Zn", "4i", 0, 0, 0.0906], ["Zn", "4i", 0, 0, 0.2707]]}}, "notes_on_the_results": {"notes": ["DFT reaches this structure both by itself and after a learned potential has taken the relaxation's first steps. No distortion of lower symmetry was looked for, except any that an order of spins or orbitals brings, so the crystal may be unstable against one.", "The crystal's relaxation began in space group Immm with 11 atoms in the primitive cell, and ended within 0.03 Å of the higher symmetry of space group I4/mmm.", "No lower state came from starting with parallel spins."]}, "run_times": {"relaxation_and_ground_state": ["The learned potential PET-MAD, first guess at the structure, which DFT may not use (11 atoms): 11 s on 4 vCPUs (AMD EPYC).", "r²SCAN single point, 5 runs (11 atoms): from 9 s (49 k-points, spin-polarised) to 20 s (256 k-points, spin-polarised, light settings) on 4 vCPUs (AMD EPYC), summing to 64 s.", "r²SCAN relaxation, 2 runs (11 atoms): 19 s (240 k-points, 10 steps) and 21 s (484 k-points, 6 steps) on 16 vCPUs (AMD EPYC).", "r²SCAN relaxation, 2 runs (11 atoms, 81 k-points): 12 s (2 steps) and 17 s (6 steps) on 4 vCPUs (AMD EPYC).", "r²SCAN single point with band energies (11 atoms, 240 k-points, bands at 251 k-points): 14 s on 16 vCPUs (AMD EPYC).", "Together these used 21 vCPU-minutes."]}}